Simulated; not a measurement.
{"formula": "MgCdSn2As4", "space_group": "I-4", "property": "point defect", "of": {"defect": "Sn vacancy", "site": ["Sn", "2d", 0, 0.5, 0.75]}, "method": {"name": "HSE06 supercell at one k-point, with the atoms held where r²SCAN+rVV10 left them after a search in PBEsol, and corrected for its size", "program": "VASP 6.6.1, with our DFT code for the band gap and the permittivities, our DFT code for the step to the valence-band top, and pydefect 0.10.1 for the correction", "known_error": "This sort of defect wasn't checked systematically, but donors' levels deeper than 0.1 eV were 0.3 eV from measured ones on average, and anion vacancies' 0.5 eV. Any check of this hybrid's levels against measurement, here or in the notes, used r²SCAN's step from the supercell's highest filled level to the valence-band top. None was repeated with the hybrid's own step, which is used here. That step is calculated in our DFT code, and is taken to be the same in VASP."}, "notes": ["Charges from +2 to −4 were calculated, in a supercell of 48 atoms whose images lie 11.3 Å apart. There, at one mean-value k-point, away from Γ, VASP relaxed 43 defect structures with PBEsol, and then, with r²SCAN+rVV10, the best at each charge that the defect held. A relaxation stops, often at its first step in the second functional, once it is predicted to gain under 4 meV more in the first or 8 meV in the second, and that gain is counted. One that runs out of steps may have up to 50 meV left. The size correction (after Kumagai and Oba) uses a static permittivity of 13.8 to 14.3 by axis. Of two sites it is on the one that is lowest at a charge of −4, by 0.13 eV in PBEsol. Its other charges were started only there, and on another site its levels may differ."], "caution": "Some of these results are doubtful; see the notes after them.", "structure": {"cell": {"a": 6.094, "c": 11.909}, "sites": [["Mg", "2a", 0, 0, 0], ["Cd", "2c", 0, 0.5, 0.25], ["Sn", "2b", 0, 0, 0.5], ["Sn", "2d", 0, 0.5, 0.75], ["As", "8g", 0.2469, 0.2521, 0.8765]], "relaxed_in": "r²SCAN+rVV10", "starting_structure": "a calculated one from the Open Quantum Materials Database"}, "values": {"host_band_gap_eV": 0.84, "stable_charges": [2, 0], "further_charges_may_be_stable": true, "transition_levels": [{"charges": "+2/0", "above_valence_band_eV": 0.2, "below_conduction_band_eV": 0.64}]}, "ground_state": {"method": "r²SCAN+rVV10", "program": "our DFT code", "energy_above_hull_meV_per_atom": 0, "magnetic_order": "none"}, "notes_on_the_results": {"notes": ["VASP then ran HSE06 on four of the defect's structures and on the perfect cell, with the atoms held. Those are the states that were stable in r²SCAN or might become so, and the hybrid hasn't tested any other charge. The valence-band top is the perfect cell's highest level, moved by HSE06's own step from its k-point to the true top, and the gap of 0.8 eV is HSE06's by our DFT code. These values leave out spin–orbit coupling, which narrows the ground state's gap by 0.08 eV. The step from the perfect cell's highest filled level to the valence-band top is 0.24 eV, by two HSE06 runs in our DFT code on r²SCAN+rVV10's structures: the perfect supercell at its one k-point, and the crystal's own cell on a k-mesh. Having only one k-point shifts that level, usually downwards through the exact exchange, and counting the step from it cancels that error.", "A hybrid can put a charge's structures and spins in another order than r²SCAN+rVV10 does, and tends to favour bonds between anions. So any other one that r²SCAN+rVV10 had relaxed was to be repeated too, if by r²SCAN+rVV10's differences of energy it would come within 0.2 eV of being stable in HSE06, within 0.5 eV at a charge that HSE06 hadn't yet run, or within 0.8 eV where it has more such bonds than r²SCAN+rVV10's choice. None came so near.", "As the Fermi level rises through the gap, the defect's charge goes from +2 to 0. (+2/0) lies 0.20 eV above the valence-band top and 0.64 eV below the conduction-band bottom. It takes more than one electron at once, but there the charge +1 lies 0.05 eV higher, so near that a negative U isn't shown. No negative state was found to be stable in the gap.", "Counting from the valence-band top, the study from r²SCAN+rVV10's energies, in the same gap, has (+2/0) at 0.10 eV.", "At a charge of 0, one As atom nearby moves 2.5 Å, into the empty site, and then has 3 As at 2.48 Å. At a charge of +2, one As atom nearby moves 2.4 Å, into the empty site, and then has 3 As at 2.48 Å.", "At a charge of −2 or above, the vacancy's holes can bond the anions around it in many ways. So further starting structures brought those anions together, or moved one towards the empty site. The most promising new structures, if any, were also relaxed in r²SCAN+rVV10, and count where it finds them clearly lower. A still lower one isn't ruled out. That near the valence-band top, and at so high a charge, (+2/0) may not lie in the gap at all, given the error of the correction for the cell's size.", "At a charge of 0 and +2 it has in effect become As on Sn's site beside a vacancy of As. No barrier to that change was calculated, so a plain vacancy may persist, with other levels. Only the nearest neighbours are listed, so longer bonds may be left out.", "The remaining notes are on the crystal's structure and ground state.", "At its size, the gap in r²SCAN+rVV10 is typically 20 to 40% too narrow, by our tests, and can be under half the real one."]}, "run_times": {"this_property": ["Our DFT code, r²SCAN single point, 2 runs (8 atoms): 11 s (4×4×4 k-mesh) and 19 s (200 k-points) on 4 vCPUs (AMD EPYC).", "Our DFT code, r²SCAN single point with band energies, 3 runs (8 atoms, 5×5×5 k-mesh): from 12 s (bands at 3 k-points) to 30 s (bands at 97 k-points) on 4 vCPUs (AMD EPYC), summing to 56 s.", "Our DFT code, HSE06 single point (8 atoms, 75 k-points): 43 s on 16 vCPUs (AMD EPYC).", "Our DFT code, r²SCAN DFPT Γ-point phonons, permittivity and Born charges with their ground state (8 atoms, 200 k-points, further k-points of its own for the field's response): 2.8 min on 16 vCPUs (AMD EPYC).", "pydefect, finite-size charge corrections, 43 runs: 2 to 4 s each on 4 vCPUs, summing to 92 s.", "Our DFT code, HSE06 single point of the perfect supercell for the step to the valence-band top (48 atoms, 1 k-point): 24 s on 16 vCPUs (Intel Xeon).", "Our DFT code, HSE06 single point with band edges for the step to the valence-band top (8 atoms, 125 k-points): 23 s on 16 vCPUs (Intel Xeon).", "Its runs, timed or not, include those on the perfect crystal, and the semilocal search for the defect's structures."]}}